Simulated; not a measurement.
{"formula": "UO3", "space_group": "P2_1/m", "property": "relaxed structure and ground state", "method": {"name": "PBE", "program": "VASP 6.6.1", "in_general": "The crystal is relaxed with density functional theory in VASP, a plane-wave PAW code, using PBE, a GGA functional, with spin. DFT starts from a learned potential's guess (PET-MAD or PET-OMat) where that lies near the starting structure, and from the starting structure too where the guess goes far. A few collinear magnetic orders are tried wherever a moment survives, and the relaxation keeps the starting symmetry unless such an order lowers it. All this is at 0 K, for perfectly ordered crystals, without zero-point energy, spin–orbit coupling, a Hubbard U or long-range dispersion forces. VASP gives the energies, forces and stresses, and our own optimiser moves the atoms and the cell, with the stress corrected for the finite cutoff."}, "notes": ["Uranium has no stable isotope, so this crystal is radioactive."], "structure": {"cell": {"a": 4.112, "b": 14.315, "c": 10.829, "beta": 90.59}, "sites": [["U", "2a", 0, 0, 0], ["U", "2e", 0.047, 0.25, 0.3136], ["U", "2e", 0.2324, 0.25, 0.8107], ["U", "4f", 0.4575, 0.5187, 0.6932], ["O", "2d", 0.5, 0, 0.5], ["O", "2e", 0.0414, 0.25, 0.1483], ["O", "2e", 0.0607, 0.25, 0.478], ["O", "2e", 0.5411, 0.25, 0.9288], ["O", "2e", 0.8759, 0.25, 0.7128], ["O", "4f", 0.0094, 0.1169, 0.9301], ["O", "4f", 0.0405, 0.0454, 0.2763], ["O", "4f", 0.4, 0.1164, 0.7151], ["O", "4f", 0.456, 0.66, 0.6778], ["O", "4f", 0.469, 0.5279, 0.8916]], "relaxed_in": "PBE", "starting_structure": "a calculated one from the Materials Project", "before_relaxation": {"space_group": "P2_1", "cell": {"a": 4.075, "b": 14.51, "c": 10.486, "beta": 97.48}, "sites": [["U", "2a", 0.0026, 0, 0.0014], ["U", "2a", 0.1602, 0.2358, 0.343], ["U", "2a", 0.2017, 0.252, 0.8015], ["U", "2a", 0.3447, 0.516, 0.6656], ["U", "2a", 0.3854, 0.9759, 0.6992], ["O", "2a", 0.0043, 0.3843, 0.9243], ["O", "2a", 0.0177, 0.1187, 0.939], ["O", "2a", 0.0927, 0.455, 0.2278], ["O", "2a", 0.0971, 0.2404, 0.1706], ["O", "2a", 0.1527, 0.0534, 0.3279], ["O", "2a", 0.1982, 0.7441, 0.2976], ["O", "2a", 0.2248, 0.2359, 0.516], ["O", "2a", 0.2964, 0.496, 0.472], ["O", "2a", 0.3094, 0.3791, 0.7009], ["O", "2a", 0.3385, 0.6628, 0.6505], ["O", "2a", 0.3519, 0.1046, 0.7177], ["O", "2a", 0.3561, 0.8448, 0.6577], ["O", "2a", 0.4229, 0.5304, 0.8604], ["O", "2a", 0.4525, 0.7546, 0.0733], ["O", "2a", 0.4613, 0.9755, 0.9102]]}}, "values": {"volume_Å3_per_atom": 15.94, "density_g_per_cm3": 7.45, "formation_energy_eV_per_atom": -2.972, "band_gap_eV": 1.51, "least_direct_gap_eV": 1.51, "magnetic_order": "none"}, "notes_on_the_results": {"notes": ["Relaxed UO₃: space group P2_1/m, 40 atoms in the primitive cell, 15.94 Å³ per atom, 7.45 g/cm³", "The crystal began in space group P2_1 with 40 atoms in the primitive cell, and ended within 0.03 Å of this higher symmetry.", "Neighbours: U1 has 6 O (2 at 1.84, 2 at 2.30 and 2 at 2.50 Å, the nearest two 180° apart) [2 more O at 3.06 Å]. U2 has 8 O (2 at 1.78 to 1.79, 4 at 2.42 to 2.44 and 2 at 2.96 Å, the nearest two 179° apart). U3 has 7 O (2 at 1.79 to 1.80, 4 at 2.28 to 2.48 and 1 at 2.86 Å, the nearest two 171° apart) [1 more O at 3.13 Å]. U4 has 6 O at 1.96 to 2.15 Å [UO₆ octahedron, angles 80 to 106°]. O1 has 2 U at 2.12 Å (180° apart). O2, O3 and O4 have 1 U at 1.78 to 1.79 Å. O5 has 2 U at 1.80 and 2.86 Å (122° apart). O6 and O8 have 2 U (1 at 1.84 to 1.96 and 1 at 2.28 to 2.48 Å) (156 to 157° apart). O7 has 3 U (1 at 2.11, 1 at 2.12 and 1 at 2.96 Å, the nearest two 152° apart). O9 has 3 U (1 at 2.03, 1 at 2.42 and 1 at 2.44 Å). O10 has 3 U (1 at 2.15, 1 at 2.30 and 1 at 2.50 Å). The shortest U–U distance is 3.84 Å.", "DFT ends in this structure from the starting structure. From a learned potential's guess it ends with 14 of the 40 atoms over 0.15 Å from their places here, by up to 0.44 Å for O, in a cell that is strained by up to 5%. That is 25 meV higher for all 40 atoms together.", "Formation energy: −2.972 eV per atom, from α-U (space group Cmcm) and O₂ molecules.", "Magnetism: no moments survive from a start with parallel spins.", "Band gap (PBE): 1.51 eV, direct, at Γ. The conduction bands are as low at the zone-boundary point k = (0, 0, 0.5), to within 0.01 eV. Spin–orbit coupling, which is left out, may narrow this gap, as it does those of UO₃'s forms by 0.4 to 1.0 eV (Wei et al., 2025). Here k is in the reciprocal axes of the conventional cell."]}, "run_times": {"this_calculation": ["The learned potential PET-OMat, first guess at the structure, which DFT may not use (40 atoms): 12 s on 4 vCPUs (Intel Xeon).", "VASP, PBE single point, 3 runs (40 atoms): from 4.2 min (8 k-points, spin-polarised, light settings) to 7.8 min (40 k-points) on 32 vCPUs (AMD EPYC), summing to 17 min.", "The learned potential PET-OMat, finite-difference Hessian to precondition DFT's relaxation, 5 runs (40 atoms): 19 to 23 s each on 4 vCPUs, summing to 1.7 min.", "VASP, PBE relaxation, 5 runs (40 atoms): from 4.0 min (6 k-points, 2 steps) to 42 min (8 k-points, 13 steps) on 32 vCPUs (AMD EPYC), summing to 76 min.", "VASP, PBE single point with band energies (40 atoms, 20 k-points, bands at 56 k-points): 16 min on 32 vCPUs (AMD EPYC).", "Together these used 59 vCPU-hours."]}}